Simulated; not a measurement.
{"formula": "K3MnCrO8", "space_group": "R3m", "property": "point defect", "of": {"defect": "F on O's site", "site": ["O", "3a", 0, 0, 0.8696]}, "method": {"name": "r²SCAN supercell at one k-point, searched from several starting structures in PBEsol, corrected for its size, and set against HSE06's band edges", "program": "VASP 6.6.1, with our DFT code for the band edges and the permittivity, and pydefect 0.10.1 for the correction"}, "notes": ["Only the nearest neighbours are listed, so longer bonds may be left out."], "caution": "Some of these results are doubtful; see the notes after them.", "values": {"host_band_gap_eV": 2.05, "stable_charges": [1, 0], "further_charges_may_be_stable": true, "transition_levels": [{"charges": "+1/0", "above_valence_band_eV": 0.99, "below_conduction_band_eV": 1.06, "kind": "electron localised at the defect"}], "formation_energy_with_fermi_level_at_valence_band_top_eV": {"+1": -0.9, "0": 0.1}, "formation_energy_with_fermi_level_in_mid_gap_eV": 0.1, "growth_for_these_energies": {"chemical_potentials_from_elements_at_0_K_eV": {"F": -2.41, "O": 0.0}, "in_equilibrium_with": ["the phases into which the crystal would decompose, in its place", "solid KMn₈O₁₆ from the Materials Project", "solid K₃Mn₂O₈ from the Materials Project", "solid KF from the Materials Project"]}, "unpaired_electrons": {"+1": 0, "0": 1}, "capture_of_a_carrier": {"charge_before": 0, "captures": "hole", "zero_phonon_line_eV": 0.99, "relaxation_energy_eV": 0.61, "mean_phonon_energy_meV": 69, "huang_rhys_factor": 8.9, "classical_barrier_to_nonradiative_capture_eV": 0.06, "emission_peak_if_radiative_eV": null, "emission_width_at_300_K_eV": null}}, "structure": {"cell": {"a": 5.755, "c": 21.16}, "sites": [["K", "3a", 0, 0, 0], ["K", "3a", 0, 0, 0.1935], ["K", "3a", 0, 0, 0.4054], ["Mn", "3a", 0, 0, 0.6066], ["Cr", "3a", 0, 0, 0.7921], ["O", "3a", 0, 0, 0.5316], ["O", "3a", 0, 0, 0.8696], ["O", "9b", 0.1547, 0.8453, 0.7653], ["O", "9b", 0.1821, 0.8179, 0.2984]], "relaxed_in": "r²SCAN", "starting_structure": "a calculated one from the Materials Project"}, "ground_state": {"method": "r²SCAN", "program": "our DFT code", "energy_above_hull_meV_per_atom": 8, "magnetic_order": "none"}, "notes_on_the_results": {"notes": ["Charges from +1 to −1 were calculated, in a supercell of 52 atoms whose images lie 9.7 Å apart. There, at one mean-value k-point, away from Γ, VASP relaxed eleven defect structures with PBEsol, and then, with r²SCAN, the best at each charge that the defect held. A relaxation stops, often at its first step in the second functional, once it is predicted to gain under 4 meV more in the first or 8 meV in the second, and that gain is counted. One that runs out of steps may have up to 50 meV left. The size correction (after Kumagai and Oba) uses a static permittivity of 5.7 to 8.5 by axis. Of three sites it is on the one that is lowest at a charge of +1, by 0.08 and 1.48 eV in PBEsol. Its other charges were started only there, and on another site its levels may differ. Of the four sites that O has, only three were calculated.", "Aligned by the mean electrostatic potential, HSE06's valence-band top lies 0.64 eV below r²SCAN's, and its conduction-band bottom 0.37 eV above r²SCAN's, whose gap is 1.04 eV with the supercell's settings. Unless it is said below, a deep level stays put while those edges move, so its depth changes by that edge's shift.", "At the level (+1/0) the electron is localised on a single Mn (one with 4 O neighbours). Its energy is taken from the orbital that it fills, in the distorted cell with that orbital empty, since r²SCAN would spread it out, and moves with the conduction-band bottom from r²SCAN to HSE06. It isn't known whether the defect can turn negative, since no starting structure put a second electron into the first one's distortion.", "At a charge of +1, it has 1 Cr at 1.76 Å, where O had 1 Cr at 1.64 Å. At a charge of 0 the defect has the localised electron. 58% of its orbital is on one Mn, with 37% in all on four O nearby. The Mn's 4 bonds to O, of 1.60 Å, lengthen by 0.03 Å. Farther out, two O at 3.73 to 5.58 Å move most, by 0.14 to 0.17 Å outwards.", "By these energies the crystal can't form from O₂ at 1000 K and 1 bar (−1.10 eV for O), so, of the growths that its competing phases allow, the one that needs the least of that gas is taken, whether or not it is the best. These energies put the crystal 6 meV per atom above its competing phases of other formulas, which is within the functional's error, so it is taken as level with them, which narrows the chemical potentials' range or fixes them.", "At a charge of 0 the defect can capture a hole from the valence-band top, which frees 0.99 eV. The atoms then move, by 2.7 amu^½ Å in mass-weighted distance, and give 0.61 eV to phonons, so the emission peaks at 0.38 eV. Of that relaxation, 0.32 eV is the correction for the cell's size, mostly for the ions' polarisation beyond it. The motion and its forces are only those within the cell. By the forces that set off that motion, the phonons' mean energy is 69 meV, and so the Huang–Rhys factor is 8.9. That makes the band 0.48 eV wide at half its height in the cold, and 0.52 eV at 300 K. The two states' parabolas cross 0.06 eV up, which is the classical barrier to capture without light. Any error in HSE06's gap passes into these energies. Stiff modes rule the phonons' mean energy, so the Huang–Rhys factor is a lower bound. By these energies so much of what the capture frees goes to phonons that it would hardly give light, so its peak and width are only for information. The hole is taken from its band's edge, though by this method it first traps itself in this crystal, by 0.41 eV, which would lower the zero-phonon line by as much. In our tests in GaN, this method's emission peaks were 0.15 to 0.9 eV too low.", "At a charge of −1 the extra electrons spread widely from each of the search's usual starting structures that settled in PBEsol, whose conduction band lies too low. A DX centre isn't ruled out.", "By this method an electron also traps itself in the perfect crystal, by 0.61 eV, so no more than the rest of its depth binds it to the defect.", "With the Fermi level less than 0.90 eV above the valence-band top its energy is below zero, so it would form until it had pushed the Fermi level back.", "The remaining notes are on the crystal's structure and ground state.", "At its size, the gap in r²SCAN is typically 20 to 40% too narrow, by our tests, and can be under half the real one."], "on_the_method": {"known_error": "Twenty donors' levels were 0.15 eV from measured ones on average, but the seven deeper than 0.1 eV were 0.4 off and the worst 1.4; formation energies were 0.5 eV off for Schottky and Frenkel pairs, nearly all in halides, and a like calculation of neutral oxygen vacancies was 0.8 eV off."}}, "run_times": {"this_property": ["Our DFT code, r²SCAN single point (13 atoms, 4×4×4 k-mesh): 12 s on 4 vCPUs (Intel Xeon).", "Our DFT code, HSE06 single point with band energies (13 atoms, 108 k-points, bands at 2 k-points): 93 s on 16 vCPUs (Intel Xeon).", "Our DFT code, r²SCAN single point with band energies (13 atoms, 108 k-points, bands at 4 k-points): 18 s on 4 vCPUs (Intel Xeon).", "Our DFT code, r²SCAN DFPT Γ-point phonons, permittivity and Born charges with their ground state (13 atoms, 128 k-points, further k-points of its own for the field's response): 52 s on 16 vCPUs (AMD EPYC).", "pydefect, finite-size charge corrections, 13 runs: 2 to 4 s each on 4 vCPUs (Intel Xeon), summing to 30 s.", "Its runs, timed or not, include those on the perfect crystal, and any on an element, but not those behind its hull of competing phases."]}}